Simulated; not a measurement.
{"formula": "Li2SrTa2O7", "space_group": "I4/mmm", "property": "spin–orbit splittings at the band edges", "method": {"name": "r²SCAN with spin–orbit coupling", "program": "dft", "known_error": "In our tests on 11 semiconductors with no atom heavier than tellurium, r²SCAN's split-off energies were typically 5% under the measured ones (in Carrier and Wei, arXiv:cond-mat/0403409), while its gaps are usually too narrow, and its spin splittings have had only one test against measurement (Sakano et al., arXiv:1205.3005)."}, "notes": ["The bands, and so the gap, were made self-consistent with spin–orbit coupling, with no atom moved.", "The crystal has an inversion, which with time reversal keeps every level twofold, so no band's spins are split.", "Coordinates of k are in the reciprocal axes of the conventional cell.", "The remaining notes are on the crystal's structure and ground state.", "The gap in r²SCAN is typically 20 to 30% too narrow, by our tests."], "structure": {"cell": {"a": 3.948, "c": 18.17}, "sites": [["Li", "4d", 0, 0.5, 0.25], ["Sr", "2a", 0, 0, 0], ["Ta", "4e", 0, 0, 0.3846], ["O", "2b", 0, 0, 0.5], ["O", "4e", 0, 0, 0.2816], ["O", "8g", 0, 0.5, 0.1047]], "relaxed_in": "r²SCAN", "starting_structure": "a calculated one from the Materials Project"}, "values": {"r²SCAN_gap_without_the_coupling_eV": 2.71, "r²SCAN_gap_with_the_coupling_eV": 2.7, "valence_top_at": "zone-boundary point k = (0.5, 0.5, 0)", "conduction_bottom_at": "Γ", "valence_spin_splitting_meV": 0, "valence_spin_splitting_coefficient_α_eV_Å": 0, "conduction_spin_splitting_meV": 0, "conduction_spin_splitting_coefficient_α_eV_Å": 0}, "measured": ["Measured: band gap 3.9 eV (powder, diffuse reflectance)."], "ground_state": {"method": "r²SCAN", "program": "dft", "energy_above_hull_meV_per_atom": 0, "magnetic_order": "none"}, "notes_on_the_results": {"notes": ["Without the coupling, neither edge is a threefold level that lies clear of the other bands, so no split-off energy is given."]}, "run_times": {"this_property": ["r²SCAN+SOC single point with band energies (12 atoms, 64 k-points, with a search for the band edges over many further k-points): 9 s on 16 vCPUs (AMD EPYC)."]}}